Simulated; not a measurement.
{"formula": "YPt5Al2", "space_group": "I4/mmm", "property": "orbital make-up of the electronic states", "method": {"name": "r²SCAN, with Löwdin's projections of the states", "program": "our DFT code", "known_error": "In our tests on 61 crystals, our DFT code and VASP agreed within 0.05 eV on a centre and 1 point on a share nine times in ten, but another choice of orbitals often changes a share by 10 to 60% of itself, and typically moves a centre by 0.1 eV, or by 0.3 for an early metal's d and 0.7 for a metal's p."}, "notes": ["Our DFT code projects the states on free atoms' orbitals, made orthogonal by Löwdin's method, and our own script averages over energy, so counts and shares are approximate.", "A shell's centre is the mean energy of the middle 80% of its filled states, over all its element's atoms, and its marks are the means around their 10% and 90% points. Its count includes its share of the bonds, so a formally empty shell has one too.", "Energies are from the Fermi level, and states are counted down to −12 eV, or −17 for Y 4d and Al 3p. A shell may have gaps between its marks, so its centre is a mean and needn't be a level. Weight in a distant band can pull a mark far out, and the centre too.", "Densities of states are of both spins, and are converged to about 5%, except beside narrow peaks and in dips. Those at the Fermi level are averaged over about 0.1 eV, so beside a steep edge they take in its tail.", "The rest of the states lies in shells that aren't named, such as most elements' outer s, or in no orbital, as between the atoms. Most metals' empty p shells aren't projected on, so their neighbours' counts and shares take in part of that weight.", "The d shell of Y is wide enough to take in part of the neighbours' states, so its weight in the filled states and at the Fermi level can be too high.", "These states are calculated without spin–orbit coupling, which would split Pt 5d."], "values": {"filled_shells": {"Y 4d": {"electrons_per_atom": 2.1, "centre_eV": -3.59, "lower_mark_eV": -6.1, "upper_mark_eV": -1.0}, "Pt 5d": {"electrons_per_atom": 9.0, "centre_eV": -3.81, "lower_mark_eV": -6.0, "upper_mark_eV": -1.8}, "Al 3p": {"electrons_per_atom": 2.2, "centre_eV": -5.27, "lower_mark_eV": -8.8, "upper_mark_eV": -1.2}}, "states_at_the_fermi_level_per_eV_per_atom": 0.2, "mean_states_per_eV_per_atom_in_ranges_from_the_fermi_level": {"−1.5 to 0 eV": 0.4, "−0.3 to 0 eV": 0.22, "0 to 0.3 eV": 0.21, "0 to 1.5 eV": 0.3}, "shares_at_the_fermi_level_percent": {"Pt 5d": 49, "Al 3p": 21, "Y 4d": 10, "the rest": 20}, "states_at_the_fermi_level_per_eV_per_atom_of_its_element": {"Y 4d": 0.16, "Pt 5d": 0.15, "Al 3p": 0.17}}, "structure": {"cell": {"a": 4.095, "c": 15.064}, "sites": [["Y", "2a", 0, 0, 0], ["Pt", "2b", 0, 0, 0.5], ["Pt", "8g", 0, 0.5, 0.1442], ["Al", "4e", 0, 0, 0.2521]], "relaxed_in": "r²SCAN", "starting_structure": "a calculated one from the Materials Cloud three-dimensional crystals database, as copied in the data set Massive Atomic Diversity"}, "ground_state": {"method": "r²SCAN", "program": "our DFT code", "energy_above_hull_meV_per_atom": 0, "magnetic_order": "none"}, "notes_on_the_results": {"notes": ["Within 1.5 eV of the Fermi level the density of states, per eV and atom and averaged over about 0.1 eV, is highest (0.80) at −1.15 eV. Within 1.5 eV of the Fermi level it is lowest (0.20) at the Fermi level."]}, "run_times": {"this_property": ["Our DFT code, r²SCAN single point with density of states (8 atoms, 9×9×9 k-mesh, 17×17×17 k-mesh for the density of states): 42 s on 16 vCPUs (Intel Xeon)."]}}